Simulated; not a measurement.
{"formula": "CoTa4Te4", "space_group": "Pbam", "property": "band gap", "method": {"name": "HSE06, without phonons or spin–orbit coupling", "program": "dft", "known_error": "In our tests HSE06 gave no result for about one crystal in 500."}, "caution": "The crystal's structure or ground state is in some doubt; see the notes after the results.", "structure": {"cell": {"a": 10.619, "b": 18.423, "c": 4.759}, "sites": [["Co", "4e", 0, 0, 0.2496], ["Ta", "4g", 0.102, 0.109, 0], ["Ta", "4g", 0.1907, 0.9408, 0], ["Ta", "4h", 0.063, 0.8814, 0.5], ["Ta", "4h", 0.2075, 0.0352, 0.5], ["Te", "4g", 0.1057, 0.7939, 0], ["Te", "4g", 0.1425, 0.5628, 0], ["Te", "4h", 0.169, 0.3977, 0.5], ["Te", "4h", 0.1753, 0.1881, 0.5]], "relaxed_in": "r²SCAN+rVV10", "starting_structure": "a calculated one from the Materials Project"}, "values": {"band_gap_eV": null}, "ground_state": {"method": "r²SCAN+rVV10", "program": "dft", "energy_above_hull_meV_per_atom": 0, "band_gap_eV": 0.0, "band_gap_with_spin_orbit_eV": 0.0, "magnetic_order": "antiferromagnetic", "kind_of_order_is_decided_in_this_method": false}, "notes_on_the_results": {"notes": ["HSE06 gave no result. By the plan of the DFT code, the quick way to the hybrid's levels needs more memory than this cell's run had here, and no run with more gave a result. Another build or program may need far less.", "The remaining notes are on the crystal's structure and ground state.", "The magnetic order is undecided, since the lowest states are too close to rank with confidence. DFT often gives a metal weak moments that the real one lacks, so this one's may not be real.", "The moments vanish in a run with spin–orbit coupling, so the magnetic order that is given may exist only without it."]}, "run_times": {"this_property": ["The DFT code, check of an input that wasn't run, unfinished: 16 s on 32 vCPUs (Intel Xeon)."]}}